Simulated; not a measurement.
{"formula": "SrRh6SiAs3", "space_group": "P-6m2", "property": "surface energy and work function", "of": {"face": "(0 0 0 1)", "terminations": ["SrRh3Si, with Rh3As3 at 1.90 Å beneath it as cut", "Rh3As3, with SrRh3Si at 1.90 Å beneath it as cut"]}, "method": {"name": "r²SCAN on a slab", "program": "dft", "known_error": "In our r²SCAN tests, work functions were 0.2 eV too low on average and up to 0.7 (37 faces of 16 crystals), and five elements' mean surface energies within 21% of measurement; compounds' are untested."}, "notes": ["The surface stress is rough: in our test on one face of a metal, it went from 0.8 to 1.9 N/m with the mesh and the thickness.", "The slab's two sides differ, so its energy and stress are their means, and any pair of numbers is in the order of the terminations.", "The slab is bare and stoichiometric. A learned potential (PET-OMat) chose its cut and starting positions, from which r²SCAN relaxed it, with its middle held. A reconstruction may have been missed, and no other thickness was tried."], "structure": {"cell": {"a": 7.194, "c": 3.801}, "sites": [["Sr", "1a", 0, 0, 0], ["Rh", "3j", 0.5324, 0.4676, 0], ["Rh", "3k", 0.2051, 0.7949, 0.5], ["Si", "1c", "1/3", "2/3", 0], ["As", "3k", 0.8085, 0.1915, 0.5]], "relaxed_in": "r²SCAN", "starting_structure": "a calculated one from the Open Quantum Materials Database", "slab": {"atoms": 33, "thickness_A": 11.4, "surface_cell": {"a": 7.19, "b": 7.19, "gamma": 120.0}}}, "values": {"mean_surface_energy_J_per_m2": 1.63, "work_function_eV": [3.33, 4.85], "mean_tensile_surface_stress_averaged_over_directions_N_per_m": 2.0, "outer_atoms_move_out_from_slab_middle_A": [{"Sr": 0.3, "Rh": -0.2, "Si": -0.15}, {"Rh": -0.14, "As": 0.04}]}, "ground_state": {"method": "r²SCAN", "program": "dft", "energy_above_hull_meV_per_atom": 0, "magnetic_order": "none"}, "notes_on_the_results": {"notes": ["The cut breaks 13.4 Rh–As (2.56 Å), 13.4 Rh–Rh (2.89 Å), 6.7 Rh–Si (2.48 Å), 6.7 Sr–As (3.05 Å) and 6.7 Sr–Rh (3.18 Å) bonds per nm², for the two new faces together."]}, "run_times": {"this_property": ["The learned potential PET-OMat, first guess at the structure, which DFT may not use (11 atoms): 13 s on 4 vCPUs (AMD EPYC).", "The learned potential PET-OMat, screening and relaxations of candidate slabs, 4 runs (at most 112 atoms): from 22 s (1 face) to 2.5 min (10 faces) on 16 vCPUs (Intel Xeon), summing to 5.7 min.", "r²SCAN relaxation in a fixed cell, 4 runs (cell with vacuum): from 21 s (33 atoms, 36 k-points, 4 steps) to 53 s (44 atoms, 30 k-points, 7 steps) on 16 vCPUs, summing to 2.6 min.", "r²SCAN single point, 6 runs: from 24 s (11 atoms, 1,425 k-points) to 92 s (22 atoms, 704 k-points) on 16 vCPUs (AMD EPYC), summing to 4.4 min.", "r²SCAN single point, 2 runs (11 atoms): 52 s (1,152 k-points) and 3.0 min (1,320 k-points) on 4 vCPUs (Intel Xeon).", "Together these used 3.7 vCPU-hours.", "These runs were for 4 cuts of its faces together."]}}